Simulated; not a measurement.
{"formula": "Ca2RuRhGe2", "space_group": "P-4m2", "property": "Bader charges", "method": {"name": "r²SCAN, with Bader's analysis of the density", "program": "our DFT code", "known_error": "In our tests on over 100 crystals, our DFT code's and VASP's mean charges of an element differed by 0.01 e in the median, and by about 0.3 e at most, in perchlorates, where our DFT code's match a calculation with all the electrons."}, "notes": ["A Bader charge is not an oxidation state: in a salt it's usually smaller, and in an alloy it also counts how the atoms share the space.", "Our own script averages the atoms' charges, and gives any maximum of the density on a bond between two like atoms of a non-metal or metalloid to those atoms.", "Electrons between the atoms, as in an electride, count as an atom's unless the density has a maximum there."], "structure": {"cell": {"a": 4.261, "c": 6.729}, "sites": [["Ca", "2g", 0, 0.5, 0.3189], ["Ru", "1a", 0, 0, 0], ["Rh", "1b", 0.5, 0.5, 0], ["Ge", "2g", 0, 0.5, 0.8077]], "relaxed_in": "r²SCAN", "starting_structure": "a calculated one from the Open Quantum Materials Database"}, "values": {"mean_charges_e": {"Ca": 1.35, "Ru": -0.64, "Rh": -0.78, "Ge": -0.64}, "mean_basin_volumes_Å3": {"Ca": 14.9, "Ru": 19.7, "Rh": 19.6, "Ge": 26.6}}, "ground_state": {"method": "r²SCAN", "program": "our DFT code", "energy_above_hull_meV_per_atom": 0, "magnetic_order": "none"}, "run_times": {"this_property": ["Our DFT code, r²SCAN single point with Bader charges (6 atoms, 720 k-points): 29 s on 4 vCPUs (AMD EPYC)."]}}